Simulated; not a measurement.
{"property": "how strain changes a hop's barrier", "host": "θ-Al2O3", "formula": "Al2O3", "defect": "an interstitial Cl", "symbol": "Cl_i", "method": "Plane-wave PAW DFT in our DFT code, in a supercell of 190 sites with one k-point away from Γ, Gaussian smearing of 0.01 eV and no symmetry, at 0 K and without vibrations, dispersion or spin–orbit coupling. The starts are the lowest form and the highest saddle of the lowest path for long-range travel that a search with elastic bands had found in r²SCAN, without strain and with an older build. r²SCAN relaxed the atoms to 0.005 eV/Å without strain, and to 0.01 at each strain of the series. The saddle, to twice those forces, came from a minimum-mode search that tested its curvature and order once but not its ends, and was mostly followed by relaxations across that mode and our own Newton steps along it. HSE06 and PBEsol each moved the atoms again, without strain. Each method has its own lattice and elastic constants, and its cutoff's middle is 570 eV in r²SCAN, 510 eV in HSE06 and 510 eV in PBEsol. Each relaxed cell was searched for lower electronic states. A strained one starts from the unstrained structure and magnetic order, so another form may come lower under strain. Dipoles come from the stress less the perfect supercell's, averaged over the defect's own symmetry. Charged formation energies have Kumagai and Oba's correction, with r²SCAN's static permittivity and its slope in the strain. Their dipoles take the band edge's own slope, in place of the program's estimated offset. A barrier is a plain difference of energies.", "known_error": "This kind missed its check against measurements. The main methods missed five measured migration volumes, all small, by 93% of their mean size on average. Only one was in a host with a gap, germanium, where r²SCAN has the right sign but over twice the size. No saddle's anisotropy was checked. A migration volume can depend on the supercell's size, mostly in oxides and Ge. In r²SCAN a larger supercell changed 13 of 77 migration volumes by over 10% and 0.5 Å³, with a median of 19% among those. Ten of them were among the 32 in oxides, and two among the five in Ge.", "definitions": "Strain and stress are positive in tension. The conventional cell's a lies along x and its b in the plane of x and y, and tensors are listed as xx, yy, zz, yz, xz and xy. The elastic dipole is minus the formation energy's slope in the strain, with the atoms' chemical potentials fixed. The relaxation volume is that energy's slope in the pressure, where 1 Å³ is 6.24 meV/GPa. It's the crystal's change of volume at a fixed number of sites. An atom's listed neighbours are only its nearest, and may leave out bonds that are over about a tenth longer. A charged defect's values depend on where its electrons go, and have the Fermi level tied to the valence band's top unless they name the conduction band. Where a strain splits either edge, dipoles and slopes take its mean. The barrier is the saddle's energy over the lowest form's, which needn't lie beside it, and leaves out the defect's formation. The migration dipole is the saddle's less the mean over the lowest form's orientations, and a positive migration volume means that pressure raises the barrier. Under biaxial strain the crystal is a film on the named plane with a free face, and under uniaxial stress a bar along the named direction with free sides, both by linear elasticity.", "notes": ["In its lowest form the added Cl has taken a site of O, and the atom between the sites is the O that it ousted.", "Another saddle on the path lay within 0.15 eV of this one, and could become the highest under strain.", "Another form lay within 0.15 eV of the lowest, and could fall below it under strain.", "This charge needn't be the stable one at a given Fermi level.", "Without strain, one such path runs only along one line, or any equivalent one, and the search found none as low that spreads further."], "host_crystal": {"space_group": "C2/m", "a_b_c_Å": {"r²SCAN": [11.809, 2.91, 5.621], "HSE06": [11.802, 2.908, 5.615], "PBEsol": [11.814, 2.919, 5.635]}, "β_in_r²SCAN_degrees": 104.1, "volume_per_atom_Å3": {"r²SCAN": 9.37, "HSE06": 9.35, "PBEsol": 9.42}, "bulk_modulus_GPa": {"r²SCAN": 203, "HSE06": 203, "PBEsol": 190}, "elastic_constants_in_r²SCAN_GPa": {"C11": 298, "C12": 123, "C13": 147, "C15": -30, "C22": 428, "C23": 71, "C25": 16, "C33": 444, "C35": 17, "C44": 83, "C46": 23, "C55": 113, "C66": 133}, "band_gap_eV": {"r²SCAN": 5.57, "HSE06": 6.6, "PBEsol": 4.55}, "gap_under_pressure_meV_per_GPa": {"r²SCAN": 44.9, "HSE06": 45.4, "PBEsol": 44.9}}, "lowest_form": {"charge": 1, "net_spin_μB": 0, "structure_in_r²SCAN": {"point_group_within_0.1_Å": "1", "in_words": "One Cl has 3 Al at 2.22 to 2.37 Å, and lies 0.34 Å from a site of O, which in the perfect crystal has 3 neighbours at a mean 1.83 Å. One O lies between the sites, with 1 O at 1.46 Å and 1 Al at 1.83 Å. The host's other largest moves are Al by 0.56 Å, O by 0.42 Å and Al by 0.40 Å.", "nearest_atoms_Å": ["O 0.33 -1.39 -0.12", "Cl -0.33 1.39 0.12", "O -0.95 -1.50 0.56", "Al -0.91 -1.47 -1.46", "Al -1.19 1.44 -1.93", "Al -0.98 3.06 1.61", "Al -1.09 -0.10 1.80"]}, "Bader_charges_and_volumes_in_r²SCAN": "Cl -0.90 e and 19.3 Å³; O -0.81 e and 10.3 Å³; the perfect host's Al +2.59 e and 3.3 Å³; the perfect host's O -1.73 e and 13.4 Å³", "elastic_dipole_eV": {"r²SCAN": [16.2, 18.1, 36.0, 0.2, -9.4, -0.9], "HSE06": [16.3, 17.9, 36.1, 0.2, -9.2, -0.6], "PBEsol": [14.2, 16.6, 33.0, 0.3, -8.7, -1.4]}, "relaxation_volume_Å3": {"r²SCAN": 17.1, "HSE06": 17.1, "PBEsol": 16.1}, "relaxation_volume_with_the_Fermi_level_at_the_conduction_band_Å3": {"r²SCAN": 24.3, "HSE06": 24.4, "PBEsol": 23.3}}, "saddle": {"charge": 1, "net_spin_μB": 0, "structure_in_r²SCAN": {"point_group_within_0.1_Å": "m", "in_words": "One Cl lies between the sites, with 1 O at 1.60 Å. One Al lies between the sites, with 3 O at 1.75 to 1.78 Å. One O has 1 Cl at 1.60 Å and 2 Al at 1.85 Å, and lies 0.63 Å from a site of O, which in the perfect crystal has 3 neighbours at a mean 1.83 Å. A site of Al, which in the perfect crystal has 4 neighbours at a mean 1.76 Å, is empty, with 2 O at 1.78 Å and 2 O at 2.01 to 2.06 Å from its middle.", "nearest_atoms_Å": ["Al -0.52 0.01 -1.57", "O -0.28 0.00 1.55", "Cl 0.95 -0.01 0.52", "O -1.15 1.45 -0.81", "O -1.15 -1.44 -0.81", "O 1.22 0.01 -1.98", "Al -0.20 1.56 2.54", "Al -0.21 -1.56 2.54"]}, "Bader_charges_and_volumes_in_r²SCAN": "Cl +0.15 e and 15.3 Å³; Al +2.58 e and 3.3 Å³; O -1.16 e and 9.7 Å³", "elastic_dipole_eV": {"r²SCAN": [22.4, 7.8, 33.4, 0.0, -10.6, 0.0], "HSE06": [21.9, 7.2, 33.3, 0.0, -10.2, 0.0], "PBEsol": [19.4, 6.3, 31.6, 0.0, -9.8, 0.0]}, "relaxation_volume_Å3": {"r²SCAN": 16.1, "HSE06": 15.8, "PBEsol": 15.1}, "relaxation_volume_with_the_Fermi_level_at_the_conduction_band_Å3": {"r²SCAN": 23.3, "HSE06": 23.1, "PBEsol": 22.2}}, "hop": {"largest_moves_between_its_ends": "Cl by (0.0, -0.9, 0.0) Å", "barrier_eV": {"r²SCAN": 0.25, "HSE06": 0.2, "PBEsol": 0.06}, "migration_dipole_eV": {"r²SCAN": [6.1, -10.3, -2.6, 0.0, -1.2, 0.0], "HSE06": [5.5, -10.7, -2.7, 0.0, -1.0, 0.0], "PBEsol": [5.2, -10.3, -1.4, 0.0, -1.2, 0.0]}, "migration_volume_Å3": {"r²SCAN": -1.0, "HSE06": -1.3, "PBEsol": -1.0}, "slopes_of_the_barrier": {"meV_per_%_of_biaxial_strain": {"(0 0 1)": {"r²SCAN": 31, "HSE06": 40, "PBEsol": 46}}, "meV_per_%_of_strain_under_uniaxial_stress": {"[1 0 0]": {"r²SCAN": -91, "HSE06": -87, "PBEsol": -76}}}, "classical_rates_with_an_assumed_prefactor_of_1e13_per_s": {"at_400_°C": "A method's barrier is under 3 kT, so such a rate doesn't apply."}}, "agreement_of_the_methods": "Each of the defect's volumes and slopes has 3 methods. Of the 7 that aren't close to zero, they agree on every sign, and their range is a median 7% of the largest size. With r²SCAN in VASP at 600 eV, on the same lattice, elastic constants and k-points, the migration volume is -1.0 Å³ against -1.0, which differs by 0% of the host's volume per atom. Its dipole's components change by up to 0.2 eV and its principal values by 0.2, of at most 10.3.", "series_in_r²SCAN": {"hydrostatic_pressure": {"volume_change_%": [-1.5, 0.0, 1.5], "pressure_GPa": [3.14, 0.0, -2.97], "lowest_form": {"mean_distance_from_Cl_to_its_3_nearest_Al_Å": [2.299, 2.307, 2.315]}, "saddle": {"mean_distance_from_Cl_to_its_1_nearest_O_Å": [1.596, 1.598, 1.6]}, "barrier_eV": [0.226, 0.247, 0.263]}, "biaxial_strain_on_(0 0 1)": {"strain_%": [-2.0, -1.0, 0.0, 1.0, 2.0], "stress_GPa": [-8.51, -4.3, 0.0, 4.27, 8.45], "volume_change_per_unit_strain": 1.5, "lowest_form": {"mean_distance_from_Cl_to_its_3_nearest_Al_Å": [2.314, 2.309, 2.307, 2.306, 2.306]}, "saddle": {"mean_distance_from_Cl_to_its_1_nearest_O_Å": [1.593, 1.597, 1.598, 1.598, 1.604]}, "barrier_eV": [0.103, 0.192, 0.247, 0.253, 0.241]}, "uniaxial_stress_along_[1 0 0]": {"strain_%": [-1.0, 0.0, 1.0], "stress_GPa": [-2.09, 0.0, 2.14], "volume_change_per_unit_strain": 0.45, "lowest_form": {"mean_distance_from_Cl_to_its_3_nearest_Al_Å": [2.31, 2.307, 2.304]}, "saddle": {"mean_distance_from_Cl_to_its_1_nearest_O_Å": [1.599, 1.598, 1.597]}, "barrier_eV": [0.332, 0.247, 0.152]}}, "run_times": ["r²SCAN relaxation and search for lower states of the perfect supercell, in our DFT code (190 atoms): 121 s on 8 vCPUs (AMD EPYC).", "r²SCAN relaxation and search for lower states, in our DFT code (191 atoms): 149 s on 8 vCPUs (AMD EPYC 9755).", "r²SCAN relaxations and searches for lower states under strain of the perfect supercell, in our DFT code, 3 runs (190 atoms): 175 to 450 s each on 8 vCPUs (AMD EPYC).", "r²SCAN relaxations and searches for lower states under strain, in our DFT code (191 atoms): 1,308 s on 8 vCPUs (AMD EPYC 9755).", "r²SCAN saddle search and search for lower states, in our DFT code (191 atoms): 667 s on 8 vCPUs (AMD EPYC 9755).", "r²SCAN saddle searches and searches for lower states under strain, in our DFT code (191 atoms): 1,752 s on 8 vCPUs (AMD EPYC 9755).", "HSE06 relaxation and search for lower states of the perfect supercell, in our DFT code (190 atoms): 25 s on one H200.", "HSE06 relaxation and search for lower states, in our DFT code (191 atoms): 34 s on one H100.", "HSE06 saddle search and search for lower states, in our DFT code (191 atoms): 27 s on one H100.", "PBEsol relaxation and search for lower states of the perfect supercell, in our DFT code (190 atoms): 55 s on 8 vCPUs (AMD EPYC).", "PBEsol relaxation and search for lower states, in our DFT code (191 atoms): 122 s on 8 vCPUs (AMD EPYC 9755).", "PBEsol saddle search and search for lower states, in our DFT code (191 atoms): 95 s on 8 vCPUs (AMD EPYC 9755)."]}